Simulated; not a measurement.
{"series": "β-Hydride elimination from X in SnH3X, in the gas", "what_changes": "the ligand X", "about": "These values are gathered from the members' own records, and the series may have further members that aren't given here. A pair of members is compared in the methods that have both. The methods disagree on it if two put it in opposite orders, each by more than any stated margin, and it's otherwise too close to tell if one is within that margin. Signs are counted likewise. A percentage is null where the mean size is within the margin. Agreement between methods doesn't show that they're right.", "quantities": [{"quantity": "the reaction's enthalpy at 298 K, in kJ/mol", "methods_and_checks": ["Single points, in Gaussian bases, on PBE0-D3(BJ) structures, with shared vibrational and spin–orbit terms. CCSD(T) is in a triple-zeta basis, with MP2's correction to quadruple zeta. A member may never have been made. The check that follows covers only the members that are marked as within it. On 16 measured enthalpies of reductive elimination (of H2, CH4, SiH4 or a halogen, mostly from groups 13 and 14), ωB97M-V is off by a mean of 11 kJ/mol (3.7%), and passes the marks that were set beforehand."], "members": [{"member": "SnH3Et (X = Et)", "ωB97M-V": 103.4, "PBE0-D3(BJ)": 117.1, "r²SCAN-D4": 108.3, "ωB97M(2)": 106.0, "CCSD(T)": 102.6}, {"member": "SnH3(nPr) (X = nPr, propyl)", "ωB97M-V": 92.6, "PBE0-D3(BJ)": 103.7, "r²SCAN-D4": 94.6, "ωB97M(2)": 95.9, "CCSD(T)": 93.9}, {"member": "SnH3(iPr) (X = iPr, isopropyl)", "ωB97M-V": 88.8, "PBE0-D3(BJ)": 99.8, "r²SCAN-D4": 91.0, "ωB97M(2)": 91.9, "CCSD(T)": 90.4}, {"member": "SnH3(iBu) (X = iBu, isobutyl)", "ωB97M-V": 84.8, "PBE0-D3(BJ)": 93.0, "r²SCAN-D4": 83.8, "ωB97M(2)": 87.9, "CCSD(T)": 87.3}, {"member": "SnH3(tBu) (X = tBu, tert-butyl)", "ωB97M-V": 79.8, "PBE0-D3(BJ)": 87.9, "r²SCAN-D4": 79.6, "ωB97M(2)": 83.5, "CCSD(T)": 83.3}, {"member": "SnH3(vinyl) (X = vinyl, vinyl)", "ωB97M-V": 152.5, "PBE0-D3(BJ)": 171.5, "r²SCAN-D4": 162.0, "ωB97M(2)": 149.7, "CCSD(T)": 149.4}, {"member": "SnH3(NHMe) (X = NHMe, methylamido)", "ωB97M-V": 90.5, "PBE0-D3(BJ)": 101.8, "r²SCAN-D4": 96.7, "ωB97M(2)": 92.7, "CCSD(T)": 88.9}, {"member": "SnH3(NMe2) (X = NMe2, dimethylamido)", "ωB97M-V": 77.0, "PBE0-D3(BJ)": 86.1, "r²SCAN-D4": 80.0, "ωB97M(2)": 79.6, "CCSD(T)": 76.9}, {"member": "SnH3(NEtMe) (X = NEtMe, ethylmethylamido)", "ωB97M-V": 58.0, "PBE0-D3(BJ)": 64.2, "r²SCAN-D4": 57.4, "ωB97M(2)": 60.7, "CCSD(T)": 60.1}, {"member": "SnH3(NEt2) (X = NEt2, diethylamido)", "ωB97M-V": 57.2, "PBE0-D3(BJ)": 63.1, "r²SCAN-D4": 56.0, "ωB97M(2)": 59.2, "CCSD(T)": 59.3}, {"member": "SnH3(NiPr2) (X = NiPr2, diisopropylamido)", "ωB97M-V": 51.2, "PBE0-D3(BJ)": 54.2, "r²SCAN-D4": 45.2, "ωB97M(2)": 52.6, "CCSD(T)": 53.3}, {"member": "SnH3(OMe) (X = OMe, methoxo)", "ωB97M-V": 96.4, "PBE0-D3(BJ)": 103.8, "r²SCAN-D4": 104.8, "ωB97M(2)": 97.0, "CCSD(T)": 95.2}, {"member": "SnH3(OEt) (X = OEt, ethoxo)", "ωB97M-V": 73.1, "PBE0-D3(BJ)": 77.6, "r²SCAN-D4": 77.4, "ωB97M(2)": 75.6, "CCSD(T)": 76.1}, {"member": "SnH3(OiPr) (X = OiPr, isopropoxo)", "ωB97M-V": 59.2, "PBE0-D3(BJ)": 61.5, "r²SCAN-D4": 60.9, "ωB97M(2)": 62.6, "CCSD(T)": 64.6}], "agreement": {"margin": 4.0, "all methods": {"on_each_member's_sign": {"agree": 14, "disagree": 0}, "on_each_pair's_order": {"agree": 74, "disagree": 0, "too_close_to_tell": 17}}, "PBE0-D3(BJ) against ωB97M-V": {"on_each_member's_sign": {"agree": 14, "disagree": 0}, "on_each_pair's_order": {"agree": 79, "disagree": 0, "too_close_to_tell": 12}, "mean_difference": 8.63, "mean_absolute_difference_as_percent_of_the_mean_size": 10.4, "mean_absolute_difference_in_changes_between_members_as_percent_of_their_mean_size": 18.2}, "r²SCAN-D4 against ωB97M-V": {"on_each_member's_sign": {"agree": 14, "disagree": 0}, "on_each_pair's_order": {"agree": 78, "disagree": 0, "too_close_to_tell": 13}, "mean_difference": 2.37, "mean_absolute_difference_as_percent_of_the_mean_size": 4.4, "mean_absolute_difference_in_changes_between_members_as_percent_of_their_mean_size": 17.3}, "ωB97M(2) against ωB97M-V": {"on_each_member's_sign": {"agree": 14, "disagree": 0}, "on_each_pair's_order": {"agree": 81, "disagree": 0, "too_close_to_tell": 10}, "mean_difference": 2.17, "mean_absolute_difference_as_percent_of_the_mean_size": 3.1, "mean_absolute_difference_in_changes_between_members_as_percent_of_their_mean_size": 5.7}, "CCSD(T) against ωB97M-V": {"on_each_member's_sign": {"agree": 14, "disagree": 0}, "on_each_pair's_order": {"agree": 79, "disagree": 0, "too_close_to_tell": 12}, "mean_difference": 1.2, "mean_absolute_difference_as_percent_of_the_mean_size": 2.6, "mean_absolute_difference_in_changes_between_members_as_percent_of_their_mean_size": 9.5}}}, {"quantity": "the saddle point's enthalpy over the separate reactants at 298 K, in kJ/mol", "methods_and_checks": ["Single points, in Gaussian bases, on PBE0-D3(BJ) structures, with shared vibrational and spin–orbit terms. CCSD(T) is in a triple-zeta basis, with MP2's correction to quadruple zeta. A member may never have been made. The check that follows covers only the members that are marked as within it. A check on 9 measured activation energies (of β-hydride elimination from alkyls of B, Al and Ga, and of the decay of SiH4, Si2H6 and GeH4) missed its marks, as only 5 gave a saddle in PBE0. With ωB97M-V added for such saddles, 9 of the same cases give one, and ωB97M-V is off by a mean of 10 kJ/mol (6.3%), and most on Si2H6, whose saddle lies under its products. Its changes between like molecules are 83% off, and too few are clear for a verdict."], "members": [{"member": "SnH3Et (X = Et)", "ωB97M-V": 350.7, "PBE0-D3(BJ)": 342.0, "r²SCAN-D4": 330.3, "ωB97M(2)": 358.5, "CCSD(T)": 354.5}, {"member": "SnH3(nPr) (X = nPr, propyl)", "ωB97M-V": 329.0, "PBE0-D3(BJ)": 320.2, "r²SCAN-D4": 307.7, "ωB97M(2)": 336.6, "CCSD(T)": 334.4}, {"member": "SnH3(iPr) (X = iPr, isopropyl)", "ωB97M-V": 344.9, "PBE0-D3(BJ)": 333.8, "r²SCAN-D4": 323.4, "ωB97M(2)": 352.3, "CCSD(T)": 348.5}, {"member": "SnH3(iBu) (X = iBu, isobutyl)", "ωB97M-V": 310.0, "PBE0-D3(BJ)": 300.8, "r²SCAN-D4": 287.6, "ωB97M(2)": 316.9, "CCSD(T)": 316.7}, {"member": "SnH3(tBu) (X = tBu, tert-butyl)", "ωB97M-V": 341.5, "PBE0-D3(BJ)": 328.6, "r²SCAN-D4": 319.1, "ωB97M(2)": 348.8, "CCSD(T)": 345.1}, {"member": "SnH3(vinyl) (X = vinyl, vinyl)", "ωB97M-V": 351.1, "PBE0-D3(BJ)": 342.2, "r²SCAN-D4": 328.0, "ωB97M(2)": 358.9, "CCSD(T)": 357.0}, {"member": "SnH3(NHMe) (X = NHMe, methylamido)", "ωB97M-V": 270.6, "PBE0-D3(BJ)": 261.9, "r²SCAN-D4": 252.2, "ωB97M(2)": 276.7, "CCSD(T)": 274.5}, {"member": "SnH3(NMe2) (X = NMe2, dimethylamido)", "ωB97M-V": 262.8, "PBE0-D3(BJ)": 253.8, "r²SCAN-D4": 243.7, "ωB97M(2)": 268.4, "CCSD(T)": 266.3}, {"member": "SnH3(NEtMe) (X = NEtMe, ethylmethylamido)", "ωB97M-V": 249.9, "PBE0-D3(BJ)": 240.7, "r²SCAN-D4": 228.9, "ωB97M(2)": 254.9, "CCSD(T)": 253.7}, {"member": "SnH3(NEt2) (X = NEt2, diethylamido)", "ωB97M-V": 247.5, "PBE0-D3(BJ)": 238.1, "r²SCAN-D4": 226.5, "ωB97M(2)": 251.8, "CCSD(T)": 250.8}, {"member": "SnH3(NiPr2) (X = NiPr2, diisopropylamido)", "ωB97M-V": 238.9, "PBE0-D3(BJ)": 230.4, "r²SCAN-D4": 216.4, "ωB97M(2)": 243.1, "CCSD(T)": 242.5}, {"member": "SnH3(OMe) (X = OMe, methoxo)", "ωB97M-V": 227.3, "PBE0-D3(BJ)": 217.8, "r²SCAN-D4": 212.3, "ωB97M(2)": 233.1, "CCSD(T)": 232.2}, {"member": "SnH3(OEt) (X = OEt, ethoxo)", "ωB97M-V": 213.6, "PBE0-D3(BJ)": 203.8, "r²SCAN-D4": 197.1, "ωB97M(2)": 219.2, "CCSD(T)": 218.9}, {"member": "SnH3(OiPr) (X = OiPr, isopropoxo)", "ωB97M-V": 204.3, "PBE0-D3(BJ)": 194.8, "r²SCAN-D4": 187.9, "ωB97M(2)": 209.3, "CCSD(T)": 209.4}], "agreement": {"margin": 4.0, "all methods": {"on_each_member's_sign": {"agree": 14, "disagree": 0}, "on_each_pair's_order": {"agree": 88, "disagree": 0, "too_close_to_tell": 3}}, "PBE0-D3(BJ) against ωB97M-V": {"on_each_member's_sign": {"agree": 14, "disagree": 0}, "on_each_pair's_order": {"agree": 88, "disagree": 0, "too_close_to_tell": 3}, "mean_difference": -9.51, "mean_absolute_difference_as_percent_of_the_mean_size": 3.4, "mean_absolute_difference_in_changes_between_members_as_percent_of_their_mean_size": 1.8}, "r²SCAN-D4 against ωB97M-V": {"on_each_member's_sign": {"agree": 14, "disagree": 0}, "on_each_pair's_order": {"agree": 88, "disagree": 0, "too_close_to_tell": 3}, "mean_difference": -20.1, "mean_absolute_difference_as_percent_of_the_mean_size": 7.1, "mean_absolute_difference_in_changes_between_members_as_percent_of_their_mean_size": 4.6}, "ωB97M(2) against ωB97M-V": {"on_each_member's_sign": {"agree": 14, "disagree": 0}, "on_each_pair's_order": {"agree": 88, "disagree": 0, "too_close_to_tell": 3}, "mean_difference": 6.17, "mean_absolute_difference_as_percent_of_the_mean_size": 2.2, "mean_absolute_difference_in_changes_between_members_as_percent_of_their_mean_size": 2.4}, "CCSD(T) against ωB97M-V": {"on_each_member's_sign": {"agree": 14, "disagree": 0}, "on_each_pair's_order": {"agree": 88, "disagree": 0, "too_close_to_tell": 3}, "mean_difference": 4.46, "mean_absolute_difference_as_percent_of_the_mean_size": 1.6, "mean_absolute_difference_in_changes_between_members_as_percent_of_their_mean_size": 1.9}}}]}